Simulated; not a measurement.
{"formula": "Ca2MnTe3", "space_group": "Cmcm", "property": "band gap and magnetic moments under pressure", "method": {"name": "r²SCAN+rVV10, from cells of slightly less and more volume with the shape and atoms relaxed, at 0 K", "program": "dft", "known_error": "In our tests of r²SCAN on nine mostly stiff crystals without moments, the gap's dE/d ln V was on average 1.0 eV from the measured one and its dE/dP 7 meV per GPa, though a soft crystal's error per GPa can be many times that, and those tests say nothing of a magnet's slopes."}, "notes": ["The slopes leave out spin–orbit coupling, which can change them.", "The remaining notes are on the crystal's structure and ground state.", "Without a U, the gap in r²SCAN+rVV10 of a compound with moments on an open d shell can be several times too narrow.", "With spin–orbit coupling a gap in r²SCAN+rVV10 is usually too narrow, so it needn't be nearer the real one than the gap without.", "r²SCAN+rVV10 can choose the wrong magnetic order, or give one to a crystal that really has none."], "caution": "The crystal's structure or ground state is in some doubt; see the notes after the results.", "values": {"gap_slope_with_pressure_meV_per_GPa": -72.4, "gap_slope_with_log_volume_eV": 2.2, "least_direct_gap_slope_with_log_volume_eV": 1.18, "log_moment_slope_with_log_volume": 0.08, "hydrostatic_bulk_modulus_GPa": 30.4}, "structure": {"cell": {"a": 4.328, "b": 14.289, "c": 11.849}, "sites": [["Ca", "4a", 0, 0, 0], ["Ca", "4c", 0, 0.2351, 0.25], ["Mn", "4c", 0, 0.5241, 0.25], ["Te", "4c", 0, 0.9079, 0.25], ["Te", "8f", 0, 0.3545, 0.5767]], "relaxed_in": "r²SCAN+rVV10", "starting_structure": "a calculated one from the Open Quantum Materials Database"}, "ground_state": {"method": "r²SCAN+rVV10", "program": "dft", "energy_above_hull_meV_per_atom": 83, "band_gap_eV": 1.62, "band_gap_with_spin_orbit_eV": 1.46, "magnetic_order": "antiferromagnetic"}, "notes_on_the_results": {"notes": ["With 2% less and more volume (steps of 0.02 in ln V), and the shape and atoms relaxed, in the same magnetic order, the pressure changes by +0.64 and −0.58 GPa, which is a bulk modulus of 30.4 GPa. Each 1% of volume changes a by 0.21%, b by 0.27% and c by 0.53%.", "The r²SCAN+rVV10 gap changes by −45 meV when squeezed and by +43 meV when stretched, so dE/d ln V is 2.20 eV and dE/dP is −72.4 meV per GPa.", "The least direct gap changes by −23 meV when squeezed and by +24 meV when stretched, so its dE/d ln V is 1.18 eV and its dE/dP is −38.9 meV per GPa.", "The integral of the spin density's size, which is 0.82 μB per atom, changes by −0.16% when squeezed and by +0.15% when stretched, so d ln m/d ln V is 0.08.", "The remaining notes are on the crystal's structure and ground state.", "The ground state's band edges weren't searched for again with spin–orbit coupling, so its gap with that may be too wide."]}, "run_times": {"this_property": ["r²SCAN+rVV10 relaxation in a fixed cell, 7 runs (24 atoms, 60 k-points, spin-polarised): from 39 s (1 step) to 83 s (4 steps) on 16 vCPUs, summing to 7.2 min.", "r²SCAN+rVV10 single point with band energies, 3 runs (24 atoms, 60 k-points, spin-polarised): from 45 s (bands at 24 k-points) to 61 s (bands at 58 k-points) on 16 vCPUs (AMD EPYC), summing to 2.6 min.", "Together these used 2.6 vCPU-hours."]}}